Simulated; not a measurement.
{"formula": "CrTi5(PO4)6", "space_group": "P1", "property": "magnetic ground state among collinear orders", "method": {"name": "r²SCAN+U (U = 1 eV on Cr and 1.4 eV on Ti)", "program": "dft", "known_error": "On oxides and halides with a U in our tests, it told rightly whether a magnet has a net moment or is an antiferromagnet in 158 of 184, missed measured ordered moments by 0.3 μB on average, and gave an order to 10 of 11 that really have none. Its competing phases and elements may have used any of our builds. Put on one zero, their energies agreed within 0.13 meV per atom in nine of ten, but about one magnetic run in fifty ended in another state."}, "notes": ["The moments are spins alone, and a site's is that within a sphere whose radius is about 0.4 of its atom's shortest bond.", "A label such as Ti1 counts that element's sites, in the structure's order.", "In our tests on oxides, the gap in r²SCAN with a U missed measured ones by 0.5 eV on average, and was about as often too wide as too narrow.", "With a U, an order of the d orbitals can distort a crystal far more than it really does."], "caution": "Some of these results are doubtful; see the notes after them.", "structure": {"cell": {"a": 8.419, "b": 8.42, "c": 8.468, "alpha": 61.57, "beta": 61.54, "gamma": 61.69}, "sites": [["Cr", "1a", 0, 0, 0], ["Ti", "1a", 0.143, 0.1436, 0.1448], ["Ti", "1a", 0.2816, 0.2824, 0.2849], ["Ti", "1a", 0.4981, 0.4994, 0.4984], ["Ti", "1a", 0.6403, 0.6402, 0.6414], ["Ti", "1a", 0.782, 0.781, 0.7844], ["P", "1a", 0.0978, 0.6873, 0.3873], ["P", "1a", 0.1819, 0.6026, 0.8915], ["P", "1a", 0.3867, 0.0972, 0.6868], ["P", "1a", 0.6019, 0.8905, 0.1821], ["P", "1a", 0.6876, 0.3862, 0.1004], ["P", "1a", 0.8898, 0.1829, 0.6054], ["O", "1a", 0.0291, 0.6358, 0.8222], ["O", "1a", 0.0471, 0.2016, 0.4066], ["O", "1a", 0.0812, 0.8855, 0.2314], ["O", "1a", 0.1416, 0.7577, 0.9589], ["O", "1a", 0.1446, 0.529, 0.3175], ["O", "1a", 0.199, 0.4035, 0.0498], ["O", "1a", 0.2317, 0.0797, 0.8842], ["O", "1a", 0.251, 0.6491, 0.4583], ["O", "1a", 0.3175, 0.1431, 0.5288], ["O", "1a", 0.3812, 0.5847, 0.735], ["O", "1a", 0.4018, 0.0487, 0.2], ["O", "1a", 0.4582, 0.2511, 0.6476], ["O", "1a", 0.5289, 0.3158, 0.1474], ["O", "1a", 0.5446, 0.899, 0.697], ["O", "1a", 0.5829, 0.7347, 0.3801], ["O", "1a", 0.6353, 0.8221, 0.0291], ["O", "1a", 0.6498, 0.4565, 0.2535], ["O", "1a", 0.6983, 0.5431, 0.9037], ["O", "1a", 0.7331, 0.3826, 0.5868], ["O", "1a", 0.7568, 0.959, 0.142], ["O", "1a", 0.8205, 0.0292, 0.6396], ["O", "1a", 0.8865, 0.2304, 0.0831], ["O", "1a", 0.8999, 0.6971, 0.5449], ["O", "1a", 0.9569, 0.1442, 0.7596]], "relaxed_in": "r²SCAN+U (U = 1 eV on Cr and 1.4 eV on Ti)", "starting_structure": "a calculated one from the Materials Project"}, "values": {"magnetic_order": "ferrimagnetic", "kind_of_order_is_decided_in_this_method": false, "net_moment_μB_per_formula_unit": 2.0, "magnetisation_T": 0.053, "site_moments_μB": {"Cr": -2.37, "Ti1": 1.12, "Ti2": 0.33, "Ti3": 0.55, "Ti4": 1.03, "Ti5": 0.54}, "list_of_orders": [{"order": "the ground state's order (spins opposed in none of the Ti1–Ti2 pairs at 2.83 Å, all of the Cr–Ti1 pairs at 2.95 Å, none of the Ti2–Ti3 pairs at 4.40 Å, none of the Ti1–Ti3 pairs at 5.01 Å and all of the Cr–Ti5 pairs at 5.50 Å)", "energy_meV_per_magnetic_atom": -3.8}, {"order": "spins opposed in none of the Ti1–Ti2 pairs at 2.83 Å, all of the Cr–Ti1 pairs at 2.95 Å, none of the Ti2–Ti3 pairs at 4.40 Å, 2/3 of the Ti1–Ti3 pairs at 5.01 Å and none of the Cr–Ti5 pairs at 5.50 Å", "energy_meV_per_magnetic_atom": -3.6}, {"order": "spins opposed in none of the Ti1–Ti2 pairs at 2.83 Å, all of the Cr–Ti1 pairs at 2.95 Å, none of the Ti2–Ti3 pairs at 4.40 Å, 2/3 of the Ti1–Ti3 pairs at 5.01 Å and half of the Cr–Ti5 pairs at 5.50 Å", "energy_meV_per_magnetic_atom": -3.5}, {"order": "parallel spins", "energy_meV_per_magnetic_atom": 0}, {"order": "spins opposed in all of the Ti1–Ti2 pairs at 2.83 Å, none of the Cr–Ti1 pairs at 2.95 Å, all of the Ti2–Ti3 pairs at 4.40 Å, 2/3 of the Ti1–Ti3 pairs at 5.01 Å and half of the Cr–Ti5 pairs at 5.50 Å", "energy_meV_per_magnetic_atom": 55}]}, "ground_state": {"method": "r²SCAN+U", "program": "dft", "energy_above_hull_meV_per_atom": 46}, "notes_on_the_results": {"notes": ["By their coarse meshes of k-points, the list's energies can be several meV off.", "The crystal's structure is within 0.1 Å of space group R3.", "The crystal's relaxation began in space group R3 with 36 atoms in the primitive cell, and didn't keep that symmetry.", "The magnetic order is undecided, since the lowest states are too close to rank with confidence. One of them has opposed spins and no net moment, and the values are for another. Spins are parallel out to 2.90 Å, and opposed in all of the Cr–Ti1 pairs at 2.93 Å.", "This is the lowest state found from 65 collinear starts. The list's distances and energies, per Cr or Ti atom, are from rougher runs with fewer k-points, on the structure relaxed from parallel spins. With the two compared states relaxed and with the full k-points, this state lies 4.2 meV per Cr or Ti atom below parallel spins. The list leaves out further states, from −3.3 up.", "The electrons with a U may settle in several states, and this is the lowest that a search found in this cell. The orbitals with a U have less symmetry than the starting structure, and the atoms were free to follow. A run that starts from free atoms' orbitals, with high parallel spins, ends instead in a metal. That lies 28 meV per atom above the lowest state that a search of the orbitals finds, with both on a starting guess that a learned potential had relaxed and DFT hadn't."]}}